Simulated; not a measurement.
{"formula": "CaTiAs", "space_group": "P4/nmm", "property": "electric field gradients and quadrupole couplings", "method": {"name": "r²SCAN", "program": "dft", "known_error": "In our tests on 74 crystals, none a known magnet or with a U, 83 quadrupole couplings lay typically 10% from the measured ones, but small ones can be far off, and in four salts with nearly degenerate d orbitals Fe's Mössbauer splittings were mostly 1.6 to 3 times too large."}, "notes": ["The gradients are for atoms at rest. Vzz is the tensor's principal value of largest size. A coupling is the size of eQVzz/h, for the isotope's tabulated quadrupole moment Q (Stone, IAEA, INDC(NDS)-0833, 2021).", "The remaining notes are on the crystal's structure and ground state.", "r²SCAN can give a metal moments that are too large, or that the real one lacks, and can choose the wrong order."], "caution": "Some of these results are doubtful; see the notes after them.", "values": {"sites": {"Ca": {"Vzz_1e21_V_per_m2": -1.29, "asymmetry": 0.11, "isotope": "43Ca", "quadrupole_coupling_size_MHz": 1.28, "highest_NQR_line_MHz": 0.273}, "Ti": {"Vzz_1e21_V_per_m2": 2.36, "asymmetry": 0.28, "isotope": "49Ti", "quadrupole_coupling_size_MHz": 14.1, "highest_NQR_line_MHz": 2.99}, "As": {"Vzz_1e21_V_per_m2": 3.96, "asymmetry": 0.13, "Vzz_axis": "along c", "isotope": "75As", "quadrupole_coupling_size_MHz": 29.8, "highest_NQR_line_MHz": 14.9}}}, "structure": {"origin_choice": 2, "cell": {"a": 4.035, "c": 7.775}, "sites": [["Ca", "2c", 0.25, 0.25, 0.3434], ["Ti", "2a", 0.75, 0.25, 0], ["As", "2c", 0.25, 0.25, 0.7622]], "relaxed_in": "r²SCAN", "starting_structure": "a calculated one from the Alexandria database"}, "ground_state": {"method": "r²SCAN", "program": "dft", "energy_above_hull_meV_per_atom": 78, "magnetic_order": "antiferromagnetic"}, "notes_on_the_results": {"notes": ["Among the atoms of As, Vzz lies along 2 different directions.", "By Löwdin's projections, As's p orbital along the axis of Vzz holds 1.38 electrons, and the two across it 1.39 each on average. These counts move charge from anions to cations, so they compare only between sites with like neighbours, and to about 0.03 electron. In our tests an imbalance of under 0.2 electron followed the gradient poorly.", "At Ca and Ti, a coarser mesh of k-points may change the gradient by up to a quarter, or by 0.04 × 10²¹ V/m² where it is small.", "The gradients are those of the magnetic state, whose order, uneven filling of the orbitals or slight distortion can give a site a gradient or an asymmetry that the structure's symmetry forbids. Where it makes a site's atoms differ, the largest is given. Vzz runs from +3.70 to +3.96 at As and from −2.25 to +2.36 at Ti. An NQR line leaves out the hyperfine field of that order, which would split it.", "The remaining notes are on the crystal's structure and ground state.", "In its magnetic order, a distortion strains the crystal by up to 0.4%, which is averaged out in the structure that is given."]}, "run_times": {"this_property": ["r²SCAN single point with electric field gradients, 2 runs (24 atoms, spin-polarised): 3.0 min (6×6×6 k-mesh) and 10 min (448 k-points) on 16 vCPUs (AMD EPYC).", "r²SCAN single point (24 atoms, 256 k-points, spin-polarised): 3.8 min on 16 vCPUs (AMD EPYC).", "Together these used 4.5 vCPU-hours."]}}